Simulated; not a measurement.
{"formula": "ZnHf(SO4)3", "space_group": "R3c", "property": "Raman spectrum", "method": {"name": "harmonic modes at Γ, from force constants, Born charges and Raman tensors by perturbation theory in r²SCAN, with Placzek's formula for a powder's areas at 532 nm and 300 K, off resonance", "program": "The DFT code, with our own scripts for the modes, their symmetries and their areas", "known_error": "In our tests on 40 insulators, half of 110 measured Raman lines were met within 1.4%, and nine in ten within 7%; none of those crystals had an imaginary mode at Γ."}, "notes": ["Strongest means of largest area. Widths aren't calculated, and a narrow line may stand taller.", "A mode whose frequency is imaginary or zero has no Raman strength.", "Only a few kinds of bond are examined in naming a mode's motion, so it may also stretch others.", "Polar modes are given at their transverse frequencies, with only the Raman area that is scattered within about 15 cm⁻¹ of those. Their longitudinal and oblique waves scatter at other frequencies, and are left out of the lines, the total and the shares.", "A negative frequency is an imaginary one.", "Stability away from Γ wasn't calculated.", "The values leave out spin–orbit coupling.", "The remaining notes are on the crystal's structure and ground state.", "The gap in r²SCAN is typically 20 to 30% too narrow, by our tests."], "caution": "Some of these results are doubtful; see the notes after them.", "structure": {"cell": {"a": 8.683, "c": 22.781}, "sites": [["Zn", "6a", 0, 0, 0.0016], ["Hf", "6a", 0, 0, 0.2086], ["S", "18b", 0.0095, 0.2933, 0.1023], ["O", "18b", 0.0334, 0.2084, 0.7596], ["O", "18b", 0.0443, 0.2155, 0.0513], ["O", "18b", 0.1573, 0.4615, 0.8216], ["O", "18b", 0.1545, 0.47, 0.1139]], "relaxed_in": "r²SCAN", "starting_structure": "a calculated one from the Materials Project"}, "values": {"lines_allowed_by_symmetry": 49, "strongest_line_cm-1": null, "strongest_line_percent_of_area": null, "strongest_line_efficiency_1e-9_per_cm_per_sr": null, "total_efficiency_1e-9_per_cm_per_sr": null, "lines": [{"frequency_cm-1": -31, "symmetry": "E", "area_percent_of_strongest": null, "kinetic_energy_and_motion": "O 91%; turns SO₄ groups"}, {"frequency_cm-1": 68, "symmetry": "E", "area_percent_of_strongest": null, "kinetic_energy_and_motion": "O 83%; turns SO₄ groups"}, {"frequency_cm-1": 82, "symmetry": "A1", "area_percent_of_strongest": null, "kinetic_energy_and_motion": "O 59%, Zn 25%; turns SO₄ groups"}, {"frequency_cm-1": 88, "symmetry": "E", "area_percent_of_strongest": null, "kinetic_energy_and_motion": "O 86%; turns SO₄ groups"}, {"frequency_cm-1": 100, "symmetry": "E", "area_percent_of_strongest": null, "kinetic_energy_and_motion": "O 39%, Zn 29%, S 17%"}, {"frequency_cm-1": 105, "symmetry": "A1", "area_percent_of_strongest": null, "kinetic_energy_and_motion": "O 91%; turns SO₄ groups"}, {"frequency_cm-1": 113, "symmetry": "E", "area_percent_of_strongest": null, "kinetic_energy_and_motion": "O 50%, Hf 29%, S 18%"}, {"frequency_cm-1": 120, "symmetry": "A1", "area_percent_of_strongest": null, "kinetic_energy_and_motion": "O 59%, S 19%"}, {"frequency_cm-1": 124, "symmetry": "E", "area_percent_of_strongest": null, "kinetic_energy_and_motion": "O 58%, S 19%; shifts SO₄ groups"}, {"frequency_cm-1": 129, "symmetry": "A1", "area_percent_of_strongest": null, "kinetic_energy_and_motion": "O 64%, S 24%; shifts SO₄ groups"}, {"frequency_cm-1": 141, "symmetry": "E", "area_percent_of_strongest": null, "kinetic_energy_and_motion": "O 70%; turns SO₄ groups"}, {"frequency_cm-1": 157, "symmetry": "E", "area_percent_of_strongest": null, "kinetic_energy_and_motion": "O 79%; turns SO₄ groups"}, {"frequency_cm-1": 176, "symmetry": "E", "area_percent_of_strongest": null, "kinetic_energy_and_motion": "O 87%; turns SO₄ groups"}, {"frequency_cm-1": 178, "symmetry": "A1", "area_percent_of_strongest": null, "kinetic_energy_and_motion": "O 74%"}, {"frequency_cm-1": 179, "symmetry": "E", "area_percent_of_strongest": null, "kinetic_energy_and_motion": "Zn 49%, O 35%"}, {"frequency_cm-1": 186, "symmetry": "E", "area_percent_of_strongest": null, "kinetic_energy_and_motion": "O 78%, S 16%"}, {"frequency_cm-1": 210, "symmetry": "E", "area_percent_of_strongest": null, "kinetic_energy_and_motion": "Hf 51%, O 27%, Zn 19%"}, {"frequency_cm-1": 248, "symmetry": "A1", "area_percent_of_strongest": null, "kinetic_energy_and_motion": "O 60%, Zn 29%; stretches Zn–O"}, {"frequency_cm-1": 251, "symmetry": "E", "area_percent_of_strongest": null, "kinetic_energy_and_motion": "O 60%, Zn 27%; stretches Zn–O"}, {"frequency_cm-1": 275, "symmetry": "E", "area_percent_of_strongest": null, "kinetic_energy_and_motion": "O 83%; shifts SO₄ groups"}, {"frequency_cm-1": 278, "symmetry": "A1", "area_percent_of_strongest": null, "kinetic_energy_and_motion": "O 79%"}, {"frequency_cm-1": 294, "symmetry": "E", "area_percent_of_strongest": null, "kinetic_energy_and_motion": "O 78%; shifts SO₄ groups"}, {"frequency_cm-1": 412, "symmetry": "E", "area_percent_of_strongest": null, "kinetic_energy_and_motion": "O 100%; bends SO₄ groups"}, {"frequency_cm-1": 429, "symmetry": "E", "area_percent_of_strongest": null, "kinetic_energy_and_motion": "O 99%; bends SO₄ groups"}, {"frequency_cm-1": 436, "symmetry": "E", "area_percent_of_strongest": null, "kinetic_energy_and_motion": "O 99%; bends SO₄ groups"}, {"frequency_cm-1": 441, "symmetry": "A1", "area_percent_of_strongest": null, "kinetic_energy_and_motion": "O 99%; bends SO₄ groups"}, {"frequency_cm-1": 442, "symmetry": "A1", "area_percent_of_strongest": null, "kinetic_energy_and_motion": "O 99%; bends SO₄ groups"}, {"frequency_cm-1": 448, "symmetry": "E", "area_percent_of_strongest": null, "kinetic_energy_and_motion": "O 99%; bends SO₄ groups"}, {"frequency_cm-1": 570, "symmetry": "E", "area_percent_of_strongest": null, "kinetic_energy_and_motion": "O 74%, S 26%; bends SO₄ groups"}, {"frequency_cm-1": 579, "symmetry": "A1", "area_percent_of_strongest": null, "kinetic_energy_and_motion": "O 71%, S 28%; bends SO₄ groups"}, {"frequency_cm-1": 583, "symmetry": "E", "area_percent_of_strongest": null, "kinetic_energy_and_motion": "O 74%, S 25%; bends SO₄ groups"}, {"frequency_cm-1": 609, "symmetry": "E", "area_percent_of_strongest": null, "kinetic_energy_and_motion": "O 57%, S 43%; bends SO₄ groups"}, {"frequency_cm-1": 616, "symmetry": "A1", "area_percent_of_strongest": null, "kinetic_energy_and_motion": "O 63%, S 34%; bends SO₄ groups"}, {"frequency_cm-1": 618, "symmetry": "E", "area_percent_of_strongest": null, "kinetic_energy_and_motion": "O 62%, S 35%; bends SO₄ groups"}, {"frequency_cm-1": 651, "symmetry": "E", "area_percent_of_strongest": null, "kinetic_energy_and_motion": "O 69%, S 31%; bends SO₄ groups"}, {"frequency_cm-1": 653, "symmetry": "A1", "area_percent_of_strongest": null, "kinetic_energy_and_motion": "O 66%, S 34%; bends SO₄ groups"}, {"frequency_cm-1": 662, "symmetry": "E", "area_percent_of_strongest": null, "kinetic_energy_and_motion": "O 70%, S 28%; bends SO₄ groups"}, {"frequency_cm-1": 969, "symmetry": "E", "area_percent_of_strongest": null, "kinetic_energy_and_motion": "O 61%, S 39%; stretches S–O antisymmetrically"}, {"frequency_cm-1": 972, "symmetry": "E", "area_percent_of_strongest": null, "kinetic_energy_and_motion": "O 64%, S 36%; stretches S–O antisymmetrically"}, {"frequency_cm-1": 973, "symmetry": "A1", "area_percent_of_strongest": null, "kinetic_energy_and_motion": "O 60%, S 40%; stretches S–O antisymmetrically"}, {"frequency_cm-1": 1026, "symmetry": "E", "area_percent_of_strongest": null, "kinetic_energy_and_motion": "O 87%; stretches S–O"}, {"frequency_cm-1": 1047, "symmetry": "E", "area_percent_of_strongest": null, "kinetic_energy_and_motion": "O 91%; stretches S–O"}, {"frequency_cm-1": 1094, "symmetry": "A1", "area_percent_of_strongest": null, "kinetic_energy_and_motion": "O 99%; stretches S–O symmetrically"}, {"frequency_cm-1": 1157, "symmetry": "E", "area_percent_of_strongest": null, "kinetic_energy_and_motion": "O 73%, S 27%; stretches S–O"}, {"frequency_cm-1": 1174, "symmetry": "E", "area_percent_of_strongest": null, "kinetic_energy_and_motion": "O 69%, S 31%; stretches S–O antisymmetrically"}, {"frequency_cm-1": 1242, "symmetry": "E", "area_percent_of_strongest": null, "kinetic_energy_and_motion": "O 57%, S 43%; stretches S–O antisymmetrically"}, {"frequency_cm-1": 1248, "symmetry": "A1", "area_percent_of_strongest": null, "kinetic_energy_and_motion": "O 62%, S 38%; stretches S–O antisymmetrically"}, {"frequency_cm-1": 1275, "symmetry": "E", "area_percent_of_strongest": null, "kinetic_energy_and_motion": "O 57%, S 43%; stretches S–O antisymmetrically"}, {"frequency_cm-1": 1288, "symmetry": "A1", "area_percent_of_strongest": null, "kinetic_energy_and_motion": "O 60%, S 40%; stretches S–O antisymmetrically"}], "optical_modes_by_where_symmetry_allows_them": {"Raman and infrared": "16A1 + 33E", "neither Raman nor infrared": "17A2"}, "mean_electronic_permittivity": 2.58}, "ground_state": {"method": "r²SCAN", "program": "dft", "energy_above_hull_meV_per_atom": 0, "magnetic_order": "none"}, "notes_on_the_results": {"notes": ["By the unsettled areas, the line of largest area above 50 cm⁻¹, at 1094 cm⁻¹ and of symmetry A1, has an efficiency of 36.3 × 10⁻⁹ per cm and steradian, and 13% of the area of all the transverse lines above 50 cm⁻¹. Together, they have 290 × 10⁻⁹ per cm and steradian.", "The line at 972 cm⁻¹ is 83% as strong as the strongest, so a small error could make them change places.", "No strongest line or area counts as a value, since the structure is unstable as calculated.", "In the vibration at 1094 cm⁻¹, with the largest move of an atom taken as 0.1 Å, the first-order changes of length include +0.06 to +0.11 Å for S–O (1.44 to 1.50 Å long, and changing most at 1.50), −0.09 Å for Hf–O (2.05 to 2.07 Å long) and −0.06 Å for Zn–O (2.05 Å long).", "For the three strongest lines by the unsettled areas, the sites with at least 15% of the kinetic energy are: O1 (36%), O3 (31%), O2 (17%) and O4 (15%) in the A1 line at 1094 cm⁻¹; S (36%), O1 (36%) and O3 (28%) in the E line at 972 cm⁻¹; O2 (45%), O4 (27%) and S (27%) in the E line at 1157 cm⁻¹. An element's sites are numbered in the structure's order.", "An imaginary frequency means that in r²SCAN the crystal would distort along that vibration. Moving the atoms along the vibration at 57i cm⁻¹ would lower the space group to R3.", "An imaginary mode, A2 at 57i cm⁻¹, isn't Raman-active, and so isn't among the lines."]}, "run_times": {"this_property": ["r²SCAN DFPT Γ-point phonons, permittivity and Born charges with their ground state (34 atoms, 25 k-points, further k-points of its own for the field's response): 93 s on 16 vCPUs (AMD EPYC).", "r²SCAN DFPT Raman tensors and χ⁽²⁾ with their ground state (34 atoms, 2×2×2 k-mesh, further k-points of its own for the field's response): 2.5 min on 16 vCPUs (Intel Xeon).", "Together these used 64 vCPU-minutes."]}}